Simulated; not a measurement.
{"formula": "InGa3As4", "space_group": "P-43m", "property": "barrier to an ion's migration", "of": {"ion": "In", "charge": 3, "mechanism": "vacancy", "path": "the easiest"}, "method": {"name": "r²SCAN+rVV10 in a supercell, on paths from nudged elastic bands in the learned potential PET-MAD", "program": "The DFT code, with UPET 0.3.1 and ASE 3.30 for the paths"}, "notes": ["The barrier is the least energy, above the lowest form of one isolated vacancy, at which the hops that were found join into an endless path. The energy to make the vacancy, its binding to other defects, and zero-point motion are left out.", "The supercell has 64 atoms and repeats every 11.5 Å, with the crystal's lattice held. The vacancy is made by removing In³⁺, against a uniform background charge, so no polaron goes with it. A real vacancy may take a lower charge than that.", "The potential's own values and the size corrections come from structures that the learned potential PET-MAD relaxed and DFT didn't. The potential was trained on r²SCAN, and has no notion of charge.", "Each energy has its own size correction, for the strain between the defect and its periodic copies, which the potential finds in a cell of 256 atoms. By a sum over point charges, the charge's interaction with its copies makes the barrier too high by about 3.3 eV divided by the static permittivity, which wasn't calculated.", "The search follows a limited number of forms and hops, and can miss a lower path.", "Fixed settings of the search for hops, unless a run says otherwise: BFGS relaxes the defect's forms to 0.015 eV/Å or for 150 steps, whichever comes first. A band starts with 5 to 9 images between its ends, and has springs of 1 eV/Å² and the improved tangent. FIRE moves it to 0.3 eV/Å or for 25 steps, and then, with its top image climbing and looser limits for the others, to 0.04 eV/Å or for 80 steps. A band that passes a resting place is split there. A top image that hasn't settled is then moved on its own, by BFGS. A hop is given up if its ends relax to other places, if over 0.12 eV/Å is left on its top image, or if an atom jumps over 2.2 Å between images. In a larger cell BFGS relaxes each form and saddle to 0.01 eV/Å or for 110 steps, with a saddle kept from moving along its band. Any band still running 120 minutes into the search is stopped, and so is any relaxation at 180 minutes.", "Fixed settings of DFT's correction of a hop: it takes up to 10 quasi-Newton steps, which start from the potential's force constants and move no atom over 0.2 Å. They end once the next is predicted to change the energy by under 0.02 eV, or 0.06 after the last that is allowed, and that change is added. A saddle whose first forces reach 0.15 eV/Å (rms) is also tested by a step off it, if any step is left."], "caution": "Some of these results are doubtful; see the notes after them.", "structure": {"cell": {"a": 5.757}, "sites": [["In", "1a", 0, 0, 0], ["Ga", "3c", 0, 0.5, 0.5], ["As", "4e", 0.2596, 0.2596, 0.2596]], "relaxed_in": "r²SCAN+rVV10", "starting_structure": "an ordered model of a disordered alloy, made by putting other elements into a structure from the Materials Project or the Crystallography Open Database and relaxing it with the learned potential PET-OMat"}, "values": {"barrier_by_its_own_sites_alone_eV": 3.6, "path_crosses_the_crystal": "in all three directions", "hops_calculated_in_DFT": [{"between": "two In sites", "length_Å": 8.14, "direction": "along ⟨110⟩", "saddle_above_the_lowest_form_eV": 3.6}, {"between": "two In sites", "length_Å": 5.76, "direction": "along ⟨100⟩", "saddle_above_the_lowest_form_eV": 3.7}], "neighbours_of_the_moving_ion": {"at_the_limiting_saddle": "3 As at 2.63 Å and 3 Ga at 3.24 to 3.33 Å", "nearest_other_atom_there": "As at 3.27 Å", "nearest_As_there_had_they_not_moved": "2.24 to 2.53 Å", "nearest_As_when_it_is_on_its_lattice_site": "4 at 2.59 Å"}, "size_correction_in_the_barrier_eV": -0.19, "by_the_learned_potential_alone": {"barrier_by_its_own_sites_alone_eV": 3.4, "energies_along_the_limiting_hop_without_size_correction_eV": [0.0, 1.21, 3.23, 3.58, 3.32, 2.96, 3.27, 3.59, 3.3, 1.21, 0.0], "limiting_hop_bows_by_Å": 0.7}}, "ground_state": {"method": "r²SCAN+rVV10", "program": "dft", "energy_above_hull_meV_per_atom": 20, "magnetic_order": "none"}, "notes_on_the_results": {"notes": ["Only hops between In's own sites were tried, and the limiting one is 8.14 Å long, while Ga has like sites 4.07 Å from them. A path by way of those is probably lower, so this needn't be In's real barrier. In three zinc-blende alloys, an ion's barrier by such long hops was 1.7 to 2.3 times that by short ones, at a composition where it had most of the sites.", "The search tries no hop longer than 9.0 Å, and the 3.60 eV hop is nearly that long, so it may have missed a lower path.", "In the potential, and before any correction for the cell's size, the limiting hop has a resting place on the way, 0.63 eV below the saddle.", "On the potential's vacancy and saddle, r²SCAN+rVV10 found forces of 0.13 eV/Å (rms). Relaxing them in r²SCAN+rVV10 moved atoms by up to 0.20 Å. That took 1 step for the vacancy and 1 step for the saddle.", "The potential's own barrier is rough, as any over 3 eV is, since a potential learns few cells that are so squeezed.", "In the supercell the potential has 3.59 eV for the saddle that limits its own easiest path, and on the same structures, with no atom moved, a second potential, PET-OMat, has 3.15 eV.", "The remaining notes are on the crystal's structure and ground state.", "At its size, the gap in r²SCAN+rVV10 is typically 20 to 40% too narrow, by our tests, and can be under half the real one."]}, "run_times": {"this_property": ["The learned potential PET-MAD, relaxations and nudged elastic bands for a vacancy's hops (63 atoms, at least 2 paths, minima and saddles relaxed again with 255 atoms): 5.1 min on 16 vCPUs (Intel Xeon).", "The learned potential PET-MAD, finite-difference Hessian to precondition DFT's steps, 3 runs (63 atoms): 52 to 59 s each on 4 vCPUs, summing to 2.8 min.", "r²SCAN+rVV10 single point, 2 runs (63 atoms, 4 k-points, charged cell): 35 to 41 s each on 4 vCPUs (AMD EPYC).", "r²SCAN+rVV10 single point, 4 runs (63 atoms, 4 k-points, charged cell): 15 to 21 s each on 16 vCPUs (AMD EPYC), summing to 75 s.", "Together these used 2.0 vCPU-hours."]}}